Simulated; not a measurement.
{"material": "amorphous Hf₅₂Ba₃₂Al₁₆ oxide", "nominal_atomic_percent": {"Al": 6.15, "Ba": 12.31, "Hf": 20.0, "O": 61.54}, "how_its_cells_were_made": "The learned potential PET-MAD-S 1.6 cooled 6 melts of about 99 atoms (starting temperature 4500 K) at 98 to 99 K/ps, with its pressure corrected to DFT's, to 45% of their starting temperature, and then to 300 K in a few ps. VASP, in r²SCAN+rVV10 without spin, then relaxed each glass's atoms and volume at 0 K. Springs kept the hot anions from pairing. So fast a quench leaves more disorder than a real glass has, and the composition may really crystallise or unmix.", "cells": 6, "density": {"method": "The volume that VASP's r²SCAN+rVV10 gave after the learned potential's quench.", "known_error": "It was 4% from the measured density (root mean square) in 45 oxide glasses and dense films.", "g_per_cm3": 6.91}, "thermal_conductivity": {"method": "Calculated by the harmonic theory of Allen and Feldman, in r²SCAN+rVV10 without spin, by our plane-wave PAW DFT code. That relaxed each cell's atoms again at its volume, to 0.003 eV/Å, and found its force constants by perturbation theory, at 500 eV and Γ. They were interpolated to 4×4×4 wavevectors, with the long-ranged forces of the Born charges. A mode's diffusivity sums its couplings to the others by the heat flux, and we gave that sum's delta function a Gaussian's standard deviation of 0.97 to 1 meV, which is four spacings of the lower half of the modes. The modes have Bose–Einstein statistics, and the structure is frozen at every temperature. Anharmonicity, the long free paths of sound waves, any electrons' heat and a film's interfaces are left out.", "known_error": "It usually reads low, and it failed its check on films. For about 55 bulk oxide glasses at room temperature, it gave a median 0.8 of the measured value, and 0.65 to 1.1 for eight in ten. About a quarter of those were measured as diffusivities, which we multiplied by our own heat capacities. For 19 oxide and nitride films the median was 0.8 too, but that range was 0.5 to 1.6, and it predicted the changes between one laboratory's films no better than assuming none. In–Zn and In–Ga–Zn oxides read 0.45 to 0.75, and no oxide of Hf or Zr could be checked. Other temperatures are nearly unchecked, and the cold values can be much lower still, as Si₃N₄'s was at 100 K.", "numerical_tests": "In tests on three to fourteen oxide cells each, other k-points, a higher cutoff or HSE06 moved the value at 300 K by under 2%. Twice the atoms moved Al₂O₃'s by 2%, and SiO₂'s by −1 ± 8%. VASP's force constants, with our own sum, agreed within 3% in two cells.", "at_300_k_w_per_m_k": 0.571, "its_standard_error_over_the_cells": 0.009, "by_cell_at_300_k_w_per_m_k": {"1": 0.589, "2": 0.55, "3": 0.578, "4": 0.578, "5": 0.593, "6": 0.539}, "thermal_diffusivity_at_300_k_mm2_per_s": 0.275, "by_temperature_w_per_m_k": {"100 K": 0.314, "150 K": 0.41, "200 K": 0.482, "250 K": 0.534, "300 K": 0.571, "400 K": 0.618, "500 K": 0.644, "600 K": 0.659}}, "minimum_thermal_conductivity": {"method": "Cahill and Pohl's formula, for comparison, with the speeds of sound from Voigt's averages of VASP's r²SCAN+rVV10 elastic constants. For those a learned potential proposed how the ions follow a strain.", "known_error": "For about 75 oxides and nitrides, the value at 300 K was a median 1.0 times the measured one, and 0.7 to 1.6 for eight in ten. Such cells' Young's moduli average about a fifth under the measured ones, so the speeds are probably a tenth low.", "longitudinal_and_transverse_speeds_km_per_s": [4.19, 2.23], "at_300_k_w_per_m_k": 0.72, "at_high_temperature_w_per_m_k": 0.78}, "thermodynamics": {"method": "Our harmonic sums over the same r²SCAN+rVV10 modes of our DFT code, at constant volume.", "known_error": "They weren't checked against measurements. They leave out anharmonicity, expansion, the glass transition and the configurational entropy.", "heat_capacity_j_per_g_k": {"100 K": 0.144, "150 K": 0.201, "200 K": 0.245, "250 K": 0.277, "300 K": 0.301, "400 K": 0.332, "500 K": 0.35, "600 K": 0.36}, "vibrational_entropy_at_300_k_j_per_k_and_mole_of_atoms": 23.0, "zero_point_energy_mev_per_atom": 63.4}, "vibrations": {"method": "Our sums over the same harmonic r²SCAN+rVV10 modes and Allen–Feldman diffusivities of our DFT code, with the cells pooled. A participation ratio is 1 where all atoms share a mode's energy equally.", "known_error": "They weren't checked against measurements. In four cells of various glasses, VASP's wavenumbers agreed within about 5 cm⁻¹ (root mean square). So small a cell describes the lowest band poorly, and overstates a localised mode's participation ratio.", "columns": ["per cent of the modes", "their mean diffusivity in mm²/s", "per cent of the conductivity at 300 K", "their mean participation ratio at Γ", "per cent of the infrared intensity at Γ, by the Born charges of every cell"], "by_wavenumber_per_cm": {"0 to 50": [3.5, 0.563, 9.3, 0.16, 0.3], "50 to 100": [12.1, 0.372, 20.8, 0.22, 1.3], "100 to 150": [11.3, 0.289, 14.8, 0.27, 2.5], "150 to 200": [8.6, 0.211, 8.0, 0.33, 3.4], "200 to 250": [7.7, 0.212, 7.0, 0.33, 4.8], "250 to 300": [6.5, 0.237, 6.2, 0.3, 8.4], "300 to 350": [6.7, 0.253, 6.5, 0.31, 10.4], "350 to 400": [6.2, 0.273, 6.1, 0.3, 10.7], "400 to 450": [5.8, 0.246, 4.8, 0.26, 9.6], "450 to 500": [5.7, 0.23, 4.1, 0.24, 8.9], "500 to 550": [5.3, 0.242, 3.7, 0.24, 9.5], "550 to 600": [5.0, 0.225, 2.9, 0.21, 9.2], "600 to 650": [3.6, 0.259, 2.2, 0.21, 5.9], "650 to 700": [3.0, 0.253, 1.6, 0.21, 4.4], "700 to 750": [3.0, 0.186, 1.0, 0.17, 3.5], "750 to 800": [2.8, 0.12, 0.6, 0.11, 2.4], "800 to 850": [2.0, 0.078, 0.2, 0.08, 2.7], "850 to 900": [0.9, 0.068, 0.1, 0.05, 1.5], "900 to 950": [0.3, 0.035, 0.0, 0.03, 0.7]}}, "dielectric_response": {"method": "Perturbation theory in r²SCAN+rVV10 by our DFT code, on a shifted 2×2×2 mesh, with the ions' part from the harmonic modes at Γ. One soft mode can dominate that part in a cell, so these are medians over every cell.", "known_error": "These weren't themselves checked against measurements. In 356 oxide cells both constants were a median 2% above those of a method in VASP, whose static constant erred by about 25% against measured oxides. That one was 1.6 to 1.8 times too high for five of nine films with much La or Zr, and only 0.4 to 0.6 of the four highest measured constants, those of Nb₂O₅, SrTa₂O₆, LaLuO₃ and a bismuth borate.", "electronic_dielectric_constant": 3.6, "static_dielectric_constant": 14.5, "mean_born_charges_e": {"Al": 2.72, "Ba": 2.75, "Hf": 4.48, "O": -2.28}}, "run_times": ["r²SCAN+rVV10 relaxation, perturbation theory with a field and Allen–Feldman sums in our DFT code, 6 runs (96 to 101 atoms): 615 to 938 s each on 16 vCPUs (AMD EPYC)."]}